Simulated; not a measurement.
{"material": "amorphous Ge₅₁Ti₄₉ oxide", "nominal_atomic_percent": {"Ge": 17.0, "O": 66.67, "Ti": 16.33}, "how_its_cells_were_made": "The learned potential PET-MAD-S 1.6 cooled 6 melts of about 100 atoms (starting temperature 3100 to 3500 K) at 68 to 77 K/ps, with its pressure corrected to DFT's, to 45% of their starting temperature, and then to 300 K in a few ps. VASP, in r²SCAN+rVV10 without spin, then relaxed each glass's atoms and volume at 0 K. Springs kept the hot anions from pairing. So fast a quench leaves more disorder than a real glass has, and the composition may really crystallise or unmix.", "cell": "Number 4 of 6. One cell's values scatter about the glass's.", "atoms_in_the_cell": {"Ge": 17, "O": 66, "Ti": 16}, "structure": {"method": "A learned potential's quench, last relaxed in r²SCAN+rVV10 by our DFT code.", "cubic_cell_side_angstrom": 10.924, "positions_angstrom": {"Ge": [[5.2, 5.44, 7.78], [0.7, 1.72, 7.8], [8.5, 4.08, 4.4], [9.56, 6.58, 10.66], [7.3, 10.17, 3.13], [8.78, 9.52, 9.52], [5.49, 1.78, 4.34], [3.31, 0.46, 8.07], [1.46, 6.91, 6.93], [3.61, 7.32, 4.4], [8.33, 1.84, 2.41], [1.15, 10.74, 2.03], [9.48, 6.84, 5.47], [10.22, 1.1, 10.75], [1.71, 9.75, 6.29], [9.86, 8.14, 2.67], [2.95, 4.52, 5.46]], "O": [[8.9, 8.52, 5.88], [3.31, 8.23, 3.0], [5.83, 10.1, 2.17], [5.24, 7.47, 4.95], [1.36, 0.77, 3.46], [1.49, 5.21, 6.18], [6.09, 3.98, 7.69], [9.42, 10.01, 8.03], [4.43, 5.35, 9.35], [2.76, 10.16, 1.5], [1.82, 3.69, 2.89], [0.78, 4.23, 8.57], [3.06, 2.85, 5.13], [0.42, 9.47, 5.17], [1.52, 6.53, 1.96], [9.11, 2.21, 0.64], [4.48, 5.49, 1.88], [4.21, 0.78, 3.68], [0.09, 2.74, 6.51], [6.61, 9.34, 7.21], [2.3, 6.63, 8.49], [8.71, 0.3, 5.63], [7.52, 1.13, 7.84], [7.08, 2.62, 9.68], [10.38, 7.13, 3.98], [4.3, 8.76, 8.89], [7.05, 9.96, 9.7], [8.81, 5.02, 10.44], [3.16, 5.62, 4.06], [3.25, 10.53, 6.5], [7.61, 3.16, 5.58], [5.24, 3.38, 3.67], [1.31, 8.65, 7.68], [5.68, 1.3, 5.98], [9.77, 4.94, 5.25], [1.32, 8.67, 10.77], [6.07, 7.35, 10.41], [3.41, 1.88, 1.71], [7.46, 5.03, 3.32], [2.42, 1.98, 8.07], [9.32, 2.91, 3.37], [9.58, 10.4, 10.78], [4.08, 5.37, 6.47], [9.51, 7.03, 1.38], [6.08, 6.96, 7.61], [8.8, 7.78, 9.62], [8.24, 8.65, 3.03], [7.74, 6.45, 5.55], [2.45, 10.45, 9.27], [0.29, 6.27, 10.25], [2.49, 7.83, 5.72], [10.59, 6.61, 6.93], [6.34, 4.83, 0.49], [0.38, 9.15, 2.25], [7.05, 2.91, 1.69], [5.36, 0.8, 0.19], [8.97, 4.04, 7.8], [8.71, 0.13, 2.34], [3.42, 7.4, 0.12], [2.46, 4.59, 0.24], [6.98, 1.18, 3.59], [0.69, 0.99, 0.83], [0.61, 0.17, 6.98], [10.53, 1.75, 9.18], [6.72, 9.75, 4.8], [4.96, 0.77, 8.43]], "Ti": [[6.04, 4.43, 2.39], [2.28, 8.07, 1.41], [5.97, 8.41, 8.89], [9.87, 10.06, 6.27], [10.59, 4.4, 7.05], [7.54, 2.99, 7.42], [6.28, 0.87, 9.61], [7.75, 3.66, 0.03], [4.91, 6.11, 0.01], [2.57, 5.06, 2.02], [6.76, 8.0, 5.79], [7.0, 0.06, 6.36], [1.65, 5.29, 9.69], [2.62, 2.09, 3.35], [4.37, 0.26, 1.72], [2.4, 8.6, 9.39]]}}, "density": {"method": "The volume that VASP's r²SCAN+rVV10 gave after the learned potential's quench.", "known_error": "It was 4% from the measured density (root mean square) in 45 oxide glasses and dense films.", "g_per_cm3": 3.89}, "thermal_conductivity": {"method": "Calculated by the harmonic theory of Allen and Feldman, in r²SCAN+rVV10 without spin, by our plane-wave PAW DFT code. That relaxed the cell's atoms again at its volume, to 0.003 eV/Å, and found its force constants by perturbation theory, at 500 eV and Γ. They were interpolated to 4×4×4 wavevectors, with the long-ranged forces of the Born charges. A mode's diffusivity sums its couplings to the others by the heat flux, and we gave that sum's delta function a Gaussian's standard deviation of 1.2 meV, which is four spacings of the lower half of the modes. The modes have Bose–Einstein statistics, and the structure is frozen at every temperature. Anharmonicity, the long free paths of sound waves, any electrons' heat and a film's interfaces are left out.", "known_error": "It usually reads low, and it failed its check on films. For about 55 bulk oxide glasses at room temperature, it gave a median 0.8 of the measured value, and 0.65 to 1.1 for eight in ten. About a quarter of those were measured as diffusivities, which we multiplied by our own heat capacities. For 19 oxide and nitride films the median was 0.8 too, but that range was 0.5 to 1.6, and it predicted the changes between one laboratory's films no better than assuming none. In–Zn and In–Ga–Zn oxides read 0.45 to 0.75, and no oxide of Hf or Zr could be checked. Other temperatures are nearly unchecked, and the cold values can be much lower still, as Si₃N₄'s was at 100 K.", "cautions": ["Some of these results are doubtful; see the notes after them."], "at_300_k_w_per_m_k": 0.825, "along_x_y_and_z_at_300_k_w_per_m_k": [0.759, 0.847, 0.868], "by_temperature_w_per_m_k": {"100 K": 0.436, "150 K": 0.589, "200 K": 0.693, "250 K": 0.769, "300 K": 0.825, "400 K": 0.899, "500 K": 0.942, "600 K": 0.969}, "notes_on_the_results": {"cautions": ["In this cell, some interpolated modes away from Γ are imaginary, and are left out."]}}, "dielectric_response": {"method": "Perturbation theory in r²SCAN+rVV10 by our DFT code, on a shifted 2×2×2 mesh, with the ions' part from the harmonic modes at Γ. One soft mode can dominate that part in a cell.", "known_error": "These weren't themselves checked against measurements. In 356 oxide cells both constants were a median 2% above those of a method in VASP, whose static constant erred by about 25% against measured oxides. That one was 1.6 to 1.8 times too high for five of nine films with much La or Zr, and only 0.4 to 0.6 of the four highest measured constants, those of Nb₂O₅, SrTa₂O₆, LaLuO₃ and a bismuth borate.", "electronic_dielectric_constant": 3.78, "static_dielectric_constant": 11.5, "mean_born_charges_e": {"Ge": 3.79, "O": -2.09, "Ti": 4.58}}, "run_times": ["r²SCAN+rVV10 relaxation, perturbation theory with a field and Allen–Feldman sums in our DFT code (99 atoms): 573 s on 16 vCPUs (AMD EPYC)."]}